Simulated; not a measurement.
{"formula": "SrTa2O6", "space_group": "Pnma", "property": "relaxed structure and ground state", "method": {"name": "BEEF-vdW", "program": "VASP 6.6.1", "in_general": "The crystal is relaxed with density functional theory in VASP, a plane-wave PAW code, using BEEF-vdW, a nonlocal van der Waals functional that was trained on molecules, solids and surfaces, with spin. DFT starts from a learned potential's guess (PET-MAD or PET-OMat) where that lies near the starting structure, and from the starting structure too where the guess goes far. A few collinear magnetic orders are tried wherever a moment survives, and the relaxation keeps the starting symmetry unless such an order lowers it. All this is at 0 K, for perfectly ordered crystals, without zero-point energy, spin–orbit coupling or a Hubbard U. VASP gives the energies, forces and stresses, and our own optimiser moves the atoms and the cell, with the stress corrected for the finite cutoff."}, "structure": {"cell": {"a": 11.176, "b": 7.708, "c": 5.693}, "sites": [["Sr", "4c", 0.039, 0.25, 0.0373], ["Ta", "8d", 0.1427, 0.5047, 0.5325], ["O", "4c", 0.1456, 0.25, 0.4722], ["O", "4c", 0.3701, 0.25, 0.1368], ["O", "8d", 0.0249, 0.5333, 0.2819], ["O", "8d", 0.2144, 0.0475, 0.8573]], "relaxed_in": "BEEF-vdW", "starting_structure": "a measured one from the Crystallography Open Database", "before_relaxation": {"space_group": "Pnma", "cell": {"a": 11.013, "b": 7.632, "c": 5.621}, "sites": [["Sr", "4c", 0.0387, 0.25, 0.0377], ["Ta", "8d", 0.1426, 0.5042, 0.5362], ["O", "4c", 0.143, 0.25, 0.469], ["O", "4c", 0.371, 0.25, 0.141], ["O", "8d", 0.025, 0.533, 0.28], ["O", "8d", 0.215, 0.049, 0.859]]}}, "values": {"volume_Å3_per_atom": 13.62, "density_g_per_cm3": 7.39, "formation_energy_eV_per_atom": -3.053, "band_gap_eV": 3.4, "least_direct_gap_eV": 3.4, "magnetic_order": "none"}, "measured": ["Measured at an unlisted temperature: a = 11.013 Å, b = 7.632 Å and c = 5.621 Å (Zhurnal Neorganicheskoi Khimii 38, 1071, 1993; COD 1534928). The relaxed volume is 3.8% larger. In the measured cell, the relaxed fractional coordinates put every atom within 0.04 Å of its measured place."], "notes_on_the_results": {"notes": ["Relaxed SrTa₂O₆: space group Pnma, 36 atoms in the primitive cell, 13.62 Å³ per atom, 7.39 g/cm³", "Neighbours: Sr has 8 O at 2.57 to 2.75 Å [1 more O at 3.43 Å]. Ta has 6 O at 1.91 to 2.17 Å [TaO₆ octahedron, uneven bonds, angles 78 to 100°]. O1 has 2 Ta at 1.99 Å (160° apart) and 1 Sr at 2.75 Å. O2 has 2 Ta at 1.99 Å (144° apart) and 1 Sr at 2.65 Å. O3 has 2 Ta at 1.95 and 2.17 Å (102° apart) and 2 Sr at 2.57 and 2.59 Å. O4 has 2 Ta at 1.91 and 2.05 Å (140° apart) and 1 Sr at 2.71 Å. The shortest Ta–Ta distance is 3.21 Å, Sr–Ta 3.63 Å and Sr–Sr 3.97 Å.", "Formation energy: −3.053 eV per atom, from fcc Sr (space group Fm-3m), bcc Ta (space group Im-3m) and O₂ molecules.", "Magnetism: no moments survive from a start with parallel spins.", "Band gap (BEEF-vdW): 3.40 eV, direct, at Γ."]}, "run_times": {"this_calculation": ["The learned potential PET-MAD, first guess at the structure, which DFT may not use (36 atoms): 10 s on 4 vCPUs (AMD EPYC).", "VASP, BEEF-vdW single point, 2 runs (36 atoms): 5.3 min (12 k-points, spin-polarised, light settings) and 23 min (48 k-points) on 32 vCPUs (AMD EPYC).", "The learned potential PET-OMat, finite-difference Hessian to precondition DFT's relaxation (36 atoms): 13 s on 4 vCPUs (Intel Xeon).", "VASP, BEEF-vdW relaxation (36 atoms, 12 k-points, 4 steps): 22 min on 32 vCPUs (AMD EPYC).", "VASP, BEEF-vdW single point with band energies (36 atoms, 16 k-points, bands at 62 k-points): 19 min on 32 vCPUs (AMD EPYC).", "Together these used 37 vCPU-hours."]}}